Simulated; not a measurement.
{"formula": "La4In", "space_group": "P2_1/c", "property": "relaxed structure and formation energy", "method": {"name": "r²SCAN", "program": "dft", "known_error": "On alloys and other crystals with few anions or none in our tests, it missed measured formation enthalpies by 0.05 eV per atom and volumes by 1.5% on average. Its competing phases and elements may have used any of our builds. Put on one zero, their energies agreed within 0.13 meV per atom in nine of ten, but about one magnetic run in fifty ended in another state."}, "notes": ["A learned potential took the relaxation's first steps, and DFT finished it. No distortion of lower symmetry was looked for, except any that an order of spins or orbitals brings, so the crystal may be unstable against one.", "The hull is built from a list of measured and predicted phases of these elements, in the same method. Most of those were relaxed by a learned potential and then loosely by DFT, which in a few left the potential's cell as it was.", "The states at the Fermi level are averaged over about 0.1 eV.", "A label such as La1 counts that element's sites, in the structure's order.", "The formation energy is relative to double hcp La and tetragonal In."], "values": {"formation_energy_eV_per_atom": -0.259, "energy_above_hull_meV_per_atom": 54, "cohesive_energy_eV_per_atom": 3.88, "band_gap_eV": 0.0, "states_at_fermi_level_per_eV_per_atom": 1.08, "unenhanced_sommerfeld_coefficient_mJ_per_K2_per_mol_of_atoms": 2.56, "density_g_per_cm3": 6.63, "volume_Å3_per_atom": 33.6, "magnetic_order": "none", "dimensions_of_bonding": 3, "is_polar": false, "nearest_neighbours_Å": {"La–La": 3.3, "La–In": 3.35}, "neighbours": {"La1": "9 La at 3.30 to 4.05 Å and 3 In (1 at 3.39, 1 at 3.46 and 1 at 3.62 Å)", "La2": "8 La at 3.30 to 3.78 Å and 3 In (1 at 3.35, 1 at 3.88 and 1 at 3.99 Å)", "In": "12 La at 3.35 to 3.99 Å"}, "lowest_mixture_of_other_formulas": [{"formula": "La3In", "space_group": "P6_3/mmc", "share_of_atoms": 0.8, "formation_energy_eV_per_atom": -0.392, "structure_is_by_analogy": true}, {"formula": "La", "share_of_atoms": 0.2}], "energy_above_that_mixture_meV_per_atom": 54}, "structure": {"cell": {"a": 6.397, "b": 6.145, "c": 9.421, "beta": 114.87}, "sites": [["La", "4e", 0.1677, 0.0145, 0.3929], ["La", "4e", 0.4384, 0.614, 0.3076], ["In", "2a", 0, 0, 0]], "relaxed_in": "r²SCAN", "before_relaxation": {"source": "a calculated one from the Alexandria database", "space_group": "P2_1/c", "cell": {"a": 6.383, "b": 6.13, "c": 9.432, "beta": 114.75}, "sites": [["La", "4e", 0.1694, 0.0194, 0.393], ["La", "4e", 0.4351, 0.6054, 0.3071], ["In", "2a", 0, 0, 0]]}}, "notes_on_the_results": {"notes": ["Another structure of this formula, one from Alexandria in space group I4/m, lies 29 meV per atom below the crystal. That structure has a formation energy of −0.288 eV per atom and 33.2 Å³ per atom, and is listed with 5 atoms in its primitive cell. On its own mesh of k-points, that structure's gap is zero in r²SCAN.", "The La₃In in the mixture lies 6 meV per atom below a measured form, which is in space group Pm-3m (COD 1538828).", "No lower state came from starting with parallel or opposed spins."]}, "run_times": {"relaxation_and_ground_state": ["The learned potential PET-MAD, first guess at the structure, which DFT may not use (10 atoms): 16 s on 4 vCPUs (AMD EPYC).", "r²SCAN single point, 2 runs (10 atoms): 10 s (96 k-points, light settings) and 28 s (36 k-points, spin-polarised) on 4 vCPUs (AMD EPYC).", "r²SCAN single point, 14 runs (10 atoms): from 8 s to 33 s (both of those: 96 k-points, spin-polarised, light settings) on 16 vCPUs, summing to 3.1 min.", "r²SCAN relaxation (10 atoms, 120 k-points, 7 steps): 69 s on 16 vCPUs (Intel Xeon).", "r²SCAN single point with band energies (10 atoms, 160 k-points, bands at 216 k-points): 26 s on 16 vCPUs (Intel Xeon).", "Together these used 79 vCPU-minutes."]}}